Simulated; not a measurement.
{"formula": "C14H6Ag2N2O10U", "space_group": "P-1", "property": "refractive index and optical absorption", "method": {"name": "r²SCAN+rVV10 by independent particles, moved to HSE06's gap, without excitons, local fields, phonons or spin–orbit coupling", "program": "dft", "known_error": "In our tests on 54 crystals with direct gaps over 1.2 eV, it missed the refractive index measured below the gap by 3% on average, while Abbe numbers were about a quarter too high, and absorption near the edge was often only half the measured."}, "notes": ["The onsets share the error of HSE06's gap.", "Coordinates of k are in the reciprocal axes of the conventional cell.", "The remaining notes are on the crystal's structure and ground state.", "r²SCAN+rVV10 puts Cu's and Ag's filled d levels too high, so such a compound's gap is typically 0.6 to 1.1 eV too narrow, and can close.", "With spin–orbit coupling a gap in r²SCAN+rVV10 is usually too narrow, so it needn't be nearer the real one than the gap without."], "caution": "Some of these results are doubtful; see the notes after them.", "values": {"refractive_index_at_long_wavelengths": 1.85, "electronic_permittivity": 3.41, "refractive_index_at_589_nm": 1.89, "refractive_index_at_589_nm_by_polarisation": {"at 26° from b": 1.69, "at 32° from c": 1.94, "at 50° from a": 2.02}, "birefringence_at_long_wavelengths": 0.294, "birefringence_at_589_nm": 0.333, "abbe_number": 26, "onset_of_direct_absorption_at_1_per_μm_eV": 3.57, "onset_above_band_gap_eV": 0.07, "onset_of_direct_absorption_at_10_per_μm_eV": 4.33, "direct_absorption_at_589_nm_per_μm": 0, "efficiency_of_an_ideal_solar_cell_0.5_μm_thick_by_direct_absorption_percent": 0.7}, "structure": {"cell": {"a": 8.402, "b": 9.216, "c": 11.75, "alpha": 72.8, "beta": 69.38, "gamma": 67.28}, "sites": [["Ag", "2i", 0.014, 0.3681, 0.2163], ["Ag", "2i", 0.1165, 0.1046, 0.4147], ["U", "2i", 0.3769, 0.2286, 0.6783], ["C", "2i", 0.0378, 0.2907, 0.943], ["C", "2i", 0.0871, 0.0336, 0.1001], ["C", "2i", 0.1444, 0.5619, 0.5079], ["C", "2i", 0.1425, 0.1219, 0.9841], ["C", "2i", 0.2031, 0.8853, 0.1364], ["C", "2i", 0.2618, 0.5035, 0.2899], ["C", "2i", 0.2751, 0.4696, 0.41], ["C", "2i", 0.2872, 0.8152, 0.5908], ["C", "2i", 0.3695, 0.8301, 0.0546], ["C", "2i", 0.4101, 0.1199, 0.152], ["C", "2i", 0.4097, 0.4333, 0.2007], ["C", "2i", 0.4116, 0.9249, 0.9393], ["C", "2i", 0.4351, 0.6676, 0.7657], ["C", "2i", 0.44, 0.7047, 0.6414], ["O", "2i", 0.0265, 0.6868, 0.4794], ["O", "2i", 0.093, 0.6339, 0.9844], ["O", "2i", 0.1019, 0.3466, 0.8286], ["O", "2i", 0.1324, 0.8517, 0.6602], ["O", "2i", 0.1736, 0.5056, 0.6144], ["O", "2i", 0.2734, 0.1203, 0.641], ["O", "2i", 0.2894, 0.2372, 0.1175], ["O", "2i", 0.329, 0.8635, 0.4739], ["O", "2i", 0.397, 0.0307, 0.2587], ["O", "2i", 0.4835, 0.3313, 0.7183], ["N", "2i", 0.2996, 0.0675, 0.9036], ["N", "2i", 0.4168, 0.3602, 0.445], ["H", "2i", 0.0409, 0.916, 0.8377], ["H", "2i", 0.1392, 0.5863, 0.2681], ["H", "2i", 0.166, 0.8178, 0.2289], ["H", "2i", 0.3122, 0.7152, 0.8336], ["H", "2i", 0.4035, 0.4594, 0.1059], ["H", "2i", 0.4692, 0.7189, 0.0795]], "relaxed_in": "r²SCAN+rVV10", "starting_structure": "a measured one from the Crystallography Open Database"}, "ground_state": {"method": "r²SCAN+rVV10", "program": "dft", "energy_above_hull_meV_per_atom": 204, "magnetic_order": "none"}, "notes_on_the_results": {"notes": ["Every transition is moved up by 1.76 eV, which makes the least direct gap 3.51 eV, as in HSE06. That is also its band gap, to within 0.02 eV.", "The transition across r²SCAN+rVV10's least direct gap, at the zone-boundary point k = (0.5, 0.5, 0), is forbidden or nearly so: its Kane energy 2|p|²/m is under 0.01 eV. The first transition at that point whose mean Kane energy is 1 eV or more lies 2.58 eV higher.", "Some polarisation reaches 1 per μm at 3.55 eV, and at 4.01 eV all of them do, a spread of 0.46 eV. The first polarisation lies at 52° from a and the last at 29° from c, 84° apart. In between, the strongest absorption falls back to 1.1 per μm, at 3.80 eV.", "Up to 11 eV, the mean ε₂, smoothed by 0.1 eV, has peaks of 0.66 at 4.4 eV, 4.2 at 6.3 eV and 3.5 at 9.4 eV.", "The shift exceeds the gap that it corrects, so the strength of the absorption near the edge is uncertain. Local fields would lower the index and the absorption most for light polarised perpendicular to its chains. With an empty 5f shell, the real absorption can begin far under HSE06's gap. UO₃'s begins about 1 eV under it (Wei et al., Chem. Sci. 16, 6744, 2025), and uranyl salts absorb from 2.5 eV (Skrodzki et al., Sci. Rep. 8, 11629, 2018), though our HSE06 gives UO₂F₂ a gap of 5.0 eV. If p, d or f levels of uranium form a band edge, spin–orbit coupling mixes them, which can brighten a weak or forbidden transition, though not one that parity forbids, and can shrink the spread between polarisations. r²SCAN+rVV10 misplaces the f levels of uranium, so the transitions from or to them are unreliable.", "Spin–orbit coupling, which is left out, narrows the least direct gap by 0.23 eV, and may move the onsets by as much.", "A uranyl group also absorbs light from about 2.5 eV (Skrodzki et al., 2018, Sci. Rep. 8, 11629), by an excitation within the group, which a band gap leaves out.", "The remaining notes are on the crystal's structure and ground state.", "The ground state's band edges weren't searched for again with spin–orbit coupling, so its gap with that may be too wide."]}, "run_times": {"this_property": ["HSE06 single point with band energies (70 atoms, 12 k-points, bands at 6 k-points): 7.8 min on 32 vCPUs (AMD EPYC).", "r²SCAN+rVV10 single point with independent-particle optics (70 atoms, 36 k-points, 387 bands, k·p interpolation between the k-points): 92 s on 16 vCPUs (AMD EPYC).", "r²SCAN+rVV10 single point with independent-particle optics (70 atoms, 36 k-points, 1 k-point for the optics, 117 empty bands): 90 s on 16 vCPUs (AMD EPYC).", "Together these used 5.0 vCPU-hours."]}}